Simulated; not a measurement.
{"formula": "Fe3CuSb8", "space_group": "P2/m", "property": "Mössbauer parameters", "of": {"nucleus": "121Sb"}, "method": {"name": "r²SCAN", "program": "dft", "known_error": "In our tests its isomer shifts missed 16 measured ones by 0.5 mm/s on average, and its quadrupole couplings missed 83 measured ones of various elements, three of them Sb's, by 10% in the median."}, "notes": ["The parameters are for atoms at rest. Velocities are for the γ ray of 37.13 keV. The coupling is eQVzz, for the ground level's tabulated quadrupole moment Q of −543 mb (Stone, IAEA, INDC(NDS)-0833, 2021). A site's number counts its element's sites in the structure's order.", "The hyperfine field rests on the calculated magnetic order, leaves out its orbital and dipolar parts, and isn't given as a value. At Sb in Pd₂MnSb it was 15% too large (Phys. Rev. C 13, OSTI 7362589).", "The isomer shift is against InSb, from the density at the nucleus by a straight line that is fitted to the measured shifts of 16 sites. In our tests that line put InSb itself at +0.47 mm/s, and not at zero. How well it ranks similar crystals hasn't been tested.", "Spin–orbit coupling is left out, which can move the gradients at and beside Sb. In our tests it moved some heavy elements' by next to nothing, and Bi's in Bi₂Se₃ by over half.", "The gradients are those of the magnetic state, whose order, uneven filling of the orbitals or slight distortion can give a site a gradient or an asymmetry that the structure's symmetry forbids.", "The remaining notes are on the crystal's structure and ground state.", "r²SCAN puts the magnetic metals Cr, Fe and Co too low in energy beside many of their compounds, so one that has been made can seem unstable, most of all where that element is among its competing phases.", "r²SCAN can give a metal moments that are too large, or that the real one lacks, and can choose the wrong order."], "structure": {"cell": {"a": 5.698, "b": 3.45, "c": 13.054, "beta": 90.04}, "sites": [["Fe", "1a", 0, 0, 0], ["Fe", "2n", 0.4973, 0.5, 0.7501], ["Cu", "1c", 0, 0, 0.5], ["Sb", "2m", 0.1974, 0, 0.6855], ["Sb", "2m", 0.2058, 0, 0.1792], ["Sb", "2n", 0.3028, 0.5, 0.928], ["Sb", "2n", 0.3161, 0.5, 0.4257]], "relaxed_in": "r²SCAN", "starting_structure": "a calculated one, made by putting other elements into a structure from the Materials Project or the Crystallography Open Database and relaxing it with the learned potential PET-OMat"}, "values": {"sites": {"Sb1": {"isomer_shift_mm_per_s": -0.9, "quadrupole_coupling_mm_per_s": 6.57, "Vzz_1e21_V_per_m2": -15.0, "asymmetry": 0.59, "Vzz_axis": "at 42° to its shortest bond (to Fe)", "contact_hyperfine_field_T": null}, "Sb2": {"isomer_shift_mm_per_s": -0.45, "quadrupole_coupling_mm_per_s": 8.96, "Vzz_1e21_V_per_m2": -20.4, "asymmetry": 0.18, "Vzz_axis": "at 45° to its shortest bond (to Fe)", "contact_hyperfine_field_T": null}, "Sb3": {"isomer_shift_mm_per_s": -0.57, "quadrupole_coupling_mm_per_s": 9.26, "Vzz_1e21_V_per_m2": -21.1, "asymmetry": 0.08, "Vzz_axis": "at 13° to its shortest bond (to Fe)", "contact_hyperfine_field_T": null}, "Sb4": {"isomer_shift_mm_per_s": -1.3, "quadrupole_coupling_mm_per_s": 10.59, "Vzz_1e21_V_per_m2": -24.1, "asymmetry": 0.45, "Vzz_axis": "towards a neighbouring Fe", "contact_hyperfine_field_T": null}}, "mean_isomer_shift_mm_per_s": -0.81}, "ground_state": {"method": "r²SCAN", "program": "dft", "energy_above_hull_meV_per_atom": 81, "magnetic_order": "antiferromagnetic"}, "notes_on_the_results": {"notes": ["At Sb1 the calculation gives a contact hyperfine field of size 6.9 T.", "At Sb2 the calculation gives a contact hyperfine field of size 1.6 T.", "At Sb3 the calculation gives a contact hyperfine field of size 7.9 T.", "At Sb4 the calculation gives a contact hyperfine field of size 7.5 T.", "By Löwdin's projections, Sb2's valence shell holds 1.72 s and 3.40 p electrons, of which the p orbital along the axis of Vzz holds 1.27 electrons, and the two across it 1.06 each on average; Sb3's valence shell holds 1.73 s and 3.40 p electrons, of which the p orbital along the axis of Vzz holds 1.26 electrons, and the two across it 1.07 each on average; Sb4's valence shell holds 1.76 s and 3.38 p electrons, of which the p orbital along the axis of Vzz holds 1.27 electrons, and the two across it 1.06 each on average. These counts move charge from anions to cations, so they compare only between sites with like neighbours, and to about 0.03 electron. In our tests such counts followed large changes of a gradient, but not always those of about 10%. In a few test crystals an s electron was worth about −19 mm/s of shift, and a p electron +1."]}, "run_times": {"this_property": ["r²SCAN single point with electric field gradients, 2 runs (24 atoms, spin-polarised): 1.7 min (168 k-points) and 3.2 min (360 k-points) on 16 vCPUs (AMD EPYC).", "r²SCAN single point (24 atoms, 180 k-points, spin-polarised): 2.3 min on 16 vCPUs (AMD EPYC).", "Together these used 1.9 vCPU-hours."]}}